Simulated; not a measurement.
{"formula": "TbSb", "space_group": "Fm-3m", "property": "plasma frequency and Fermi velocity", "method": {"name": "r²SCAN+rVV10", "program": "Our DFT code and BoltzTraP2 26.3.1", "known_error": "In our tests on 28 metals, its plasma frequencies missed the measured ones by 13% in the median and were mostly too high, most of all in the magnets Fe and FeSn, at 1.7 and 2.6 times the measured."}, "notes": ["BoltzTraP2 interpolated the bands from 120 irreducible k-points. The sums over the Fermi surface are at 300 K, without spin–orbit coupling. The plasma frequency is Drude's, unscreened. All electrons are taken to have one mean free path λ, which isn't calculated. Correlations that make electrons heavier are left out.", "The remaining notes are on the crystal's structure and ground state.", "Tb is calculated as trivalent, with its 4f electrons held in the core, so their moment and levels are left out. Its PAW file is pslibrary's, regenerated with an added f projector that was set by agreement with VASP.", "The ground state's values with spin–orbit coupling are our DFT code's without it, plus the changes that VASP finds in r²SCAN, since our DFT code can't add it with our PAW files that hold 4f electrons in the core."], "structure": {"cell": {"a": 6.185}, "sites": [["Tb", "4a", 0, 0, 0], ["Sb", "4b", 0.5, 0.5, 0.5]], "relaxed_in": "r²SCAN+rVV10", "starting_structure": "a measured one from the Crystallography Open Database"}, "values": {"plasma_frequency_eV": 2.48, "rms_fermi_velocity_1e5_m_per_s": 7.8, "resistivity_times_mean_free_path_1e-16_ohm_m2": 63.7}, "ground_state": {"method": "r²SCAN+rVV10", "program": "our DFT code", "energy_above_hull_meV_per_atom": 0, "magnetic_order_without_4f_moments": "none"}, "notes_on_the_results": {"notes": ["On their own k-mesh, these sums have 0.11 states per eV and atom at the Fermi level."]}, "run_times": {"this_property": ["Our DFT code, r²SCAN+rVV10 single point with band energies, 3 runs (2 atoms, 9×9×9 k-mesh): from 6 s (bands at 56 k-points) to 8 s (bands at 320 k-points) on 4 vCPUs (AMD EPYC), summing to 21 s.", "BoltzTraP2, band interpolation and Boltzmann transport, 2 runs (2 atoms, 4 bands): 8 s (120 irreducible k-points) and 11 s (56 irreducible k-points) on 4 vCPUs (AMD EPYC).", "Together these used 2.7 vCPU-minutes."]}}